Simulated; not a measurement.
{"formula": "Sr2CaReO6", "space_group": "P2_1/c", "property": "Bader charges", "method": {"name": "r²SCAN, with Bader's analysis of the density", "program": "our DFT code", "known_error": "In our tests on over 100 crystals, our DFT code's and VASP's mean charges of an element differed by 0.01 e in the median, and by about 0.3 e at most, in perchlorates, where our DFT code's match a calculation with all the electrons."}, "notes": ["A Bader charge is not an oxidation state: in a salt it's usually smaller, and in an alloy it also counts how the atoms share the space.", "Our own script averages the atoms' charges, and gives any maximum of the density on a bond between two like atoms of a non-metal or metalloid to those atoms.", "Electrons between the atoms, as in an electride, count as an atom's unless the density has a maximum there.", "The values leave out spin–orbit coupling.", "The remaining notes are on the crystal's structure and ground state.", "Without a U, r²SCAN can turn an insulating oxide or halide with moments into a metal.", "The magnetic orders were compared without spin–orbit coupling, which is strong on Re, and can change which is lowest.", "r²SCAN can give a metal moments that are too large, or that the real one lacks, and can choose the wrong order."], "caution": "The crystal's structure or ground state is in some doubt; see the notes after the results.", "structure": {"cell": {"a": 5.739, "b": 5.842, "c": 9.964, "beta": 124.56}, "sites": [["Sr", "4e", 0.2581, 0.0428, 0.751], ["Ca", "2a", 0, 0, 0], ["Re", "2d", 0.5, 0, 0.5], ["O", "4e", 0.1949, 0.0229, 0.272], ["O", "4e", 0.267, 0.6831, 0.0347], ["O", "4e", 0.3607, 0.2283, 0.0451]], "relaxed_in": "r²SCAN", "starting_structure": "a calculated one from the Materials Project"}, "values": {"mean_charges_e": {"Sr": 1.63, "Ca": 1.56, "Re": 2.85, "O": -1.28}, "mean_basin_volumes_Å3": {"Sr": 16.6, "Ca": 11.0, "Re": 9.2, "O": 14.0}}, "ground_state": {"method": "r²SCAN", "program": "our DFT code", "energy_above_hull_meV_per_atom": 0, "magnetic_order": "ferromagnetic", "kind_of_order_is_decided_in_this_method": false}, "notes_on_the_results": {"notes": ["The remaining notes are on the crystal's structure and ground state.", "The magnetic order is undecided, since the lowest states are too close to rank with confidence.", "Spin–orbit coupling takes the ground state's density of states at the Fermi level from 0.12 to 0.15 per eV per atom."]}, "run_times": {"this_property": ["Our DFT code, r²SCAN single point with Bader charges (20 atoms, 336 k-points, spin-polarised): 74 s on 16 vCPUs (AMD EPYC)."]}}